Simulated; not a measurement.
{"formula": "MgPd2Al5", "space_group": "Immm", "property": "electric field gradients and quadrupole couplings", "method": {"name": "r²SCAN", "program": "our DFT code", "known_error": "In our tests on 74 crystals, 83 quadrupole couplings of various elements lay typically 10% from the measured ones, and within 25% four times in five, though small ones can be far off."}, "notes": ["The gradients are for atoms at rest. Vzz is the tensor's principal value of largest size. A coupling is the size of eQVzz/h, for the isotope's tabulated quadrupole moment Q (Stone, IAEA, INDC(NDS)-0833, 2021). A site's number counts its element's sites in the structure's order.", "The gradient at Pd is what is left of large parts that cancel. In our repeats of gradients over 0.3 × 10²¹ V/m² that passed our other checks, our DFT code's and VASP's sizes differed by over a quarter at 3 of 36 sites of Pd and 12 of 55 of Pt."], "caution": "Some of these results are doubtful; see the notes after them.", "values": {"sites": {"Mg": {"Vzz_1e21_V_per_m2": 2.47, "asymmetry": 0.35, "isotope": "25Mg", "quadrupole_coupling_size_MHz": 11.9, "highest_NQR_line_MHz": 3.49}, "Pd": {"Vzz_1e21_V_per_m2": -6.39, "asymmetry": 0.19, "isotope": "105Pd", "quadrupole_coupling_size_MHz": 102, "highest_NQR_line_MHz": 30.4}, "Al1": {"Vzz_1e21_V_per_m2": -2.99, "asymmetry": 0.52, "Vzz_axis": "along c (towards a neighbouring Pd)", "isotope": "27Al", "quadrupole_coupling_size_MHz": 10.6, "highest_NQR_line_MHz": 3.04}, "Al2": {"Vzz_1e21_V_per_m2": -1.27, "asymmetry": 0.15, "Vzz_axis": "towards a neighbouring Pd", "isotope": "27Al", "quadrupole_coupling_size_MHz": 4.49, "highest_NQR_line_MHz": 1.34}}}, "structure": {"cell": {"a": 3.815, "b": 7.935, "c": 9.038}, "sites": [["Mg", "2a", 0, 0, 0], ["Pd", "4j", 0.5, 0, 0.2291], ["Al", "2d", 0.5, 0, 0.5], ["Al", "8l", 0, 0.1846, 0.3444]], "relaxed_in": "r²SCAN", "starting_structure": "a calculated one from the Alexandria database"}, "ground_state": {"method": "r²SCAN", "program": "our DFT code", "energy_above_hull_meV_per_atom": 71, "magnetic_order": "none"}, "notes_on_the_results": {"notes": ["By Löwdin's projections, Al1's p orbital along the axis of Vzz holds 0.83 electrons, and the two across it 0.68 each on average; Al2's p orbital along the axis of Vzz holds 0.80 electrons, and the two across it 0.76 each on average. These counts move charge from anions to cations, so they compare only between sites with like neighbours, and to about 0.03 electron. In our tests an imbalance of under 0.2 electron followed the gradient poorly.", "At Mg and Pd, a coarser mesh of k-points may change the gradient by up to a quarter, or by 0.04 × 10²¹ V/m² where it is small.", "The remaining notes are on the crystal's structure and ground state.", "Started from a learned potential's guess instead, DFT relaxes the crystal into another form, with space group Immm and 16.21 Å³ per atom, which is 8 meV per atom lower, and which the energy above the hull doesn't count."]}, "run_times": {"this_property": ["Our DFT code, r²SCAN single point with electric field gradients, 2 runs (8 atoms): 9 s (1,536 k-points) and 15 s (3,456 k-points) on 16 vCPUs (AMD EPYC).", "Our DFT code, r²SCAN single point (8 atoms, 640 k-points): 18 s on 4 vCPUs (AMD EPYC).", "Together these used 7.6 vCPU-minutes."]}}